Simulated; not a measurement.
{"material": "ZrB₁₂ on c-BN(001)", "family": "contacts to nitride semiconductors", "design": {"semiconductor": "c-BN", "face": "(001)", "contact": "ZrB12"}, "name": "ZrB₁₂ on c-BN(001)", "semiconductor": "c-BN", "semiconductor_face": "(001)", "contact": "ZrB12", "contact_structure": "relaxed from COD 8100741", "contact_space_group": "Fm-3m", "spin": "none, so any magnetic order is left out", "terminating_element": null, "segregated_element": null, "method": "Periodic cells of alternating semiconductor and contact, each with two interfaces and its own orientation of the contact, which takes the strain. The learned potential PET-MAD chose each cell's endings and arrangement. Our DFT code then relaxed all but the semiconductor's middle in r²SCAN (PAW, 480 eV). A barrier joins r²SCAN's Fermi level to the bulk's HSE06 band edges through the electrostatic potential in that middle, with spin–orbit coupling in the valence edge. It and the interface energy are means of the cell's two interfaces. The interface energy is against the bulk semiconductor and the strained contact, whose strain energy is the learned potential's, at the chemical potentials given, which are in the middle of any range that is left free, and against the pure element for any added atoms. That with no reservoir has each cell at the potentials that favour it least, of those that the two crystals allow. A relaxation has settled once its forces are under 0.12 eV/Å and the next step promises under 0.03 eV, or once they are under 0.35 eV/Å and two steps have gained under 0.03 eV.", "check_against_measurements": {"summary": "This method failed its comparison with measurements on such contacts. Against published electron barriers of 13 contacts on GaN and AlN, it was 1.16 eV off (root mean square), though studies of n-type and p-type layers differ by more than that among themselves. Within one study, the difference between two contacts was 1.00 eV off, which is worse than the 0.42 eV of predicting none. AlGaN₂, BN, most compounds and interface energies are unchecked. That comparison came before the search was made to favour stoichiometric faces, and a rerun of most of its cases was still worse than predicting none. The calculated gaps of GaN and AlN are 3.15 and 5.61 eV, against a measured 3.43 (Liu et al., MRS Proceedings) and 6.02 (Physical Review B 82, 075208, 2010). So these values are this method's, and aren't known to be a real contact's.", "properties": {}}, "notes": ["every interface is clean and at 0 K; the search lets the outer 3 to 4 Å of each crystal mix, which for a reactive metal can take up most or all of the contact, as that may be only 11 Å thick", "the search is short and can miss the lowest arrangement, and the barriers have no image lowering or band bending", "the k-mesh is shifted to leave out the zone's centre, so states at a band's very edge aren't sampled; a negative barrier means that the Fermi level lies in the band, and its size is rough", "VASP supplied the band edges' small steps from the k-mesh to the true extrema, and the spin–orbit shift", "in choosing the cells, any more or less N than a stoichiometric face has was priced at whichever end of the semiconductor's range of chemical potentials favours it least"], "electron_barrier_eV": 2.71, "hole_barrier_eV": 3.08, "hse06_band_gap_eV": 5.78, "interface_energy_J_per_m2": 2.72, "interface_energy_with_no_reservoir_J_per_m2": 2.9, "values_are": "means over the cells", "cells_without_a_result": 0, "barrier_standard_error_eV": 0.63, "barrier_standard_error_is": "from these cells' scatter", "chemical_potentials_against_the_elements_eV": {"B": -0.12, "N": -2.52, "Zr": -1.48}, "cells": [{"contact_face": "(110)", "contact_strains_percent": [3.7, -2.2], "area_angstrom2": 39.2, "formula": "B112N60Zr5", "electron_barrier_eV": 3.33, "hole_barrier_eV": 2.45, "interface_energy_J_per_m2": 2.38, "rough_electron_barriers_at_the_semiconductors_upper_and_lower_faces_from_the_field_in_its_middle_eV": [3.21, 3.46], "k_mesh": [6, 4, 1], "largest_force_eV_per_angstrom": 0.349, "relaxation_settled": true, "thickest_mixed_layer_angstrom": 0.2, "contact_atoms": 62, "contact_atoms_over_3.6_angstrom_from_the_semiconductors": 27, "structure_from_the_learned_potential": {"lattice_angstrom": [[5.11, 0.0, 0.0], [0.0, 7.665, 0.0], [-1.083, 2.551, 29.957]], "species": ["B", "B", "B", "B", "B", "B", "B", "B", "B", "B", "Zr", "B", "B", "B", "B", "B", "N", "N", "N", "N", "N", "N", "B", "B", "B", "B", "B", "B", "N", "N", "N", "N", "N", "N", "B", "B", "B", "B", "B", "B", "N", "N", "N", "N", "N", "N", "B", "B", "B", "B", "B", "B", "N", "N", "N", "N", "N", "N", "B", "B", "B", "B", "B", "B", "N", "N", "N", "N", "N", "N", "B", "B", "B", "B", "B", "B", "N", "N", "N", "N", "N", "N", "B", "B", "B", "B", "B", "B", "N", "N", "N", "N", "N", "N", "B", "B", "B", "B", "B", "B", "N", "N", "N", "N", "N", "N", "B", "B", "B", "B", "B", "B", "N", "N", "N", "N", "N", "N", "B", "B", "B", "B", "B", "B", "N", "N", "N", "N", "N", "N", "B", "B", "B", "B", "B", "Zr", "B", "B", "B", "B", "B", "B", "B", "B", "B", "B", "B", "B", "Zr", "B", "B", "B", "B", "B", "B", "B", "B", "B", "B", "B", "B", "Zr", "B", "B", "B", "B", "B", "B", "B", "B", "B", "B", "B", "B", "Zr", "B", "B"], "cartesian_positions_angstrom": [[2.487, 0.047, -11.399], [2.489, 5.064, -11.399], [0.702, -0.0, -11.384], [0.702, 5.104, -11.383], [4.309, 2.552, -11.354], [1.619, 6.386, -10.556], [3.314, 3.819, -10.528], [3.314, 1.289, -10.526], [5.099, 3.878, -10.374], [5.101, 1.225, -10.372], [4.061, 6.386, -9.947], [1.069, 3.806, -8.985], [1.074, 1.306, -8.983], [3.82, 3.835, -8.934], [3.821, 1.277, -8.933], [1.391, 6.384, -8.933], [1.281, 2.558, -8.156], [1.286, 0.016, -8.151], [1.296, 5.088, -8.15], [3.85, 2.558, -8.107], [3.838, 0.059, -8.088], [3.848, 5.051, -8.088], [2.578, 0.006, -7.215], [2.588, 5.098, -7.216], [5.094, 5.105, -7.202], [5.084, 0.004, -7.203], [2.551, 2.556, -7.199], [5.098, 2.557, -7.174], [2.553, 6.383, -6.325], [5.114, 6.388, -6.322], [2.55, 1.28, -6.306], [2.553, 3.829, -6.304], [0.011, 3.826, -6.297], [0.009, 1.283, -6.3], [1.278, 6.388, -5.414], [3.835, 6.384, -5.416], [3.832, 1.282, -5.399], [1.284, 3.831, -5.396], [1.281, 1.276, -5.396], [3.836, 3.83, -5.396], [3.828, 5.112, -4.514], [3.831, 7.661, -4.52], [1.282, 5.111, -4.514], [1.283, 7.662, -4.509], [3.835, 2.555, -4.505], [1.28, 2.554, -4.505], [2.56, -0.0, -3.608], [2.557, 2.554, -3.606], [2.555, 5.112, -3.607], [5.11, -0.001, -3.612], [5.114, 2.556, -3.606], [5.112, 5.112, -3.613], [2.555, 1.278, -2.71], [2.555, 3.832, -2.71], [2.555, 6.387, -2.71], [5.11, 1.278, -2.71], [5.11, 3.832, -2.71], [5.11, 6.387, -2.71], [3.832, 6.387, -1.807], [3.832, 1.278, -1.807], [3.832, 3.832, -1.807], [1.278, 6.387, -1.807], [1.278, 1.278, -1.807], [1.278, 3.832, -1.807], [3.832, 7.665, -0.903], [3.832, 2.555, -0.903], [3.832, 5.11, -0.903], [1.278, 7.665, -0.903], [1.278, 2.555, -0.903], [1.278, 5.11, -0.903], [0.0, 5.11, 0.0], [0.0, 0.0, 0.0], [0.0, 2.555, 0.0], [2.555, 5.11, 0.0], [2.555, 0.0, 0.0], [2.555, 2.555, 0.0], [0.0, 6.387, 0.903], [0.0, 1.278, 0.903], [0.0, 3.832, 0.903], [2.555, 6.387, 0.903], [2.555, 1.278, 0.903], [2.555, 3.832, 0.903], [1.278, 3.832, 1.807], [1.278, 6.387, 1.807], [1.278, 1.278, 1.807], [3.832, 3.832, 1.807], [3.832, 6.387, 1.807], [3.832, 1.278, 1.807], [1.278, 5.11, 2.71], [1.278, 7.665, 2.71], [1.278, 2.555, 2.71], [3.832, 5.11, 2.71], [3.832, 7.665, 2.71], [3.832, 2.555, 2.71], [2.557, 2.556, 3.607], [2.555, 5.11, 3.61], [2.557, 0.001, 3.605], [-0.0, 2.549, 3.606], [0.0, 5.109, 3.605], [-0.001, 0.005, 3.606], [2.56, 6.391, 4.507], [5.11, 6.392, 4.506], [2.559, 3.831, 4.511], [2.557, 1.277, 4.509], [5.109, 3.826, 4.505], [5.11, 1.276, 4.519], [1.282, 6.392, 5.395], [1.278, 3.825, 5.398], [3.837, 6.4, 5.402], [3.838, 3.823, 5.405], [1.281, 1.275, 5.41], [3.828, 1.277, 5.416], [3.871, 5.113, 6.295], [1.306, 5.109, 6.292], [1.266, 2.556, 6.309], [1.264, 7.657, 6.308], [3.815, 2.548, 6.328], [3.816, 0.006, 6.329], [2.6, 5.112, 7.156], [0.049, 5.11, 7.182], [5.09, 2.533, 7.214], [5.09, 0.018, 7.216], [2.527, -0.001, 7.22], [2.528, 2.549, 7.222], [5.008, 1.276, 8.127], [2.614, 3.867, 8.097], [2.619, 6.352, 8.102], [0.053, 3.808, 8.123], [0.054, 6.41, 8.126], [2.358, 1.273, 8.146], [1.067, 1.281, 8.945], [1.374, 6.21, 8.968], [1.371, 4.016, 8.966], [3.905, 3.936, 8.974], [3.909, 6.284, 8.978], [3.206, 1.282, 10.103], [1.074, 5.11, 10.208], [4.442, 5.108, 10.255], [3.718, 3.592, 10.655], [3.721, 6.627, 10.657], [0.726, 1.279, 10.748], [1.993, 6.498, 10.76], [1.991, 3.722, 10.762], [3.106, 5.109, 11.525], [4.691, 0.131, 11.56], [4.689, 2.426, 11.56], [1.281, 7.601, 11.79], [1.279, 2.62, 11.794], [0.71, 5.122, 12.692], [3.921, 1.279, 12.646], [2.249, 1.277, 12.54], [3.096, 5.112, 13.262], [1.473, 2.524, 13.506], [4.878, 7.555, 13.289], [1.472, 7.692, 13.504], [4.88, 2.665, 13.289], [2.304, 3.809, 14.258], [2.302, 6.409, 14.257], [4.059, 3.909, 14.147], [4.057, 6.312, 14.15], [0.426, 1.276, 14.257], [3.002, 1.275, 15.217], [1.418, 5.109, 15.139], [4.864, 5.11, 15.17], [0.469, 1.275, 15.951], [3.968, 6.43, 15.936], [2.242, 3.844, 16.032], [3.967, 3.784, 15.932], [2.244, 6.371, 16.031], [4.762, 7.622, 16.805], [4.758, 2.591, 16.804], [1.399, 7.632, 16.786], [1.398, 2.582, 16.787], [3.203, 5.107, 16.883], [0.655, 5.133, 17.687], [3.91, 1.272, 17.638], [2.237, 1.275, 17.648]]}, "structure_relaxed_in_r2scan": {"lattice_angstrom": [[5.11, 0.0, 0.0], [0.0, 7.665, 0.0], [-1.113, 2.555, 29.975]], "species": ["B", "B", "B", "B", "B", "B", "B", "B", "B", "B", "Zr", "B", "B", "B", "B", "B", "N", "N", "N", "N", "N", "N", "B", "B", "B", "B", "B", "B", "N", "N", "N", "N", "N", "N", "B", "B", "B", "B", "B", "B", "N", "N", "N", "N", "N", "N", "B", "B", "B", "B", "B", "B", "N", "N", "N", "N", "N", "N", "B", "B", "B", "B", "B", "B", "N", "N", "N", "N", "N", "N", "B", "B", "B", "B", "B", "B", "N", "N", "N", "N", "N", "N", "B", "B", "B", "B", "B", "B", "N", "N", "N", "N", "N", "N", "B", "B", "B", "B", "B", "B", "N", "N", "N", "N", "N", "N", "B", "B", "B", "B", "B", "B", "N", "N", "N", "N", "N", "N", "B", "B", "B", "B", "B", "B", "N", "N", "N", "N", "N", "N", "B", "B", "B", "B", "B", "Zr", "B", "B", "B", "B", "B", "B", "B", "B", "B", "B", "B", "B", "Zr", "B", "B", "B", "B", "B", "B", "B", "B", "B", "B", "B", "B", "Zr", "B", "B", "B", "B", "B", "B", "B", "B", "B", "B", "B", "B", "Zr", "B", "B"], "cartesian_positions_angstrom": [[2.455, 0.02, -11.421], [2.455, 5.091, -11.421], [0.68, 0.011, -11.401], [0.68, 5.099, -11.399], [4.233, 2.555, -11.36], [1.558, 6.388, -10.552], [3.287, 3.873, -10.534], [3.287, 1.238, -10.535], [5.079, 3.88, -10.39], [5.079, 1.228, -10.389], [4.037, 6.387, -9.983], [1.096, 3.811, -8.999], [1.095, 1.298, -8.999], [3.796, 3.836, -8.937], [3.797, 1.272, -8.938], [1.365, 6.388, -8.945], [1.269, 2.554, -8.158], [1.286, 0.026, -8.149], [1.285, 5.084, -8.15], [3.847, 2.553, -8.111], [3.835, 0.05, -8.101], [3.836, 5.058, -8.101], [2.576, 0.006, -7.231], [2.576, 5.11, -7.234], [5.087, 5.111, -7.225], [5.086, 0.001, -7.225], [2.548, 2.56, -7.22], [5.096, 2.556, -7.184], [2.55, 6.389, -6.325], [5.109, 6.389, -6.328], [2.546, 1.289, -6.32], [2.551, 3.831, -6.319], [0.004, 3.834, -6.305], [0.005, 1.278, -6.306], [1.274, 6.389, -5.424], [3.83, 6.388, -5.426], [3.826, 1.288, -5.414], [1.281, 3.833, -5.414], [1.28, 1.28, -5.409], [3.827, 3.833, -5.412], [3.83, 5.113, -4.516], [3.829, 7.668, -4.523], [1.277, 5.111, -4.516], [1.274, 7.665, -4.512], [3.83, 2.56, -4.506], [1.276, 2.558, -4.508], [2.555, -0.001, -3.614], [2.551, 2.555, -3.608], [2.553, 5.111, -3.613], [5.104, -0.001, -3.614], [5.11, 2.555, -3.608], [5.11, 5.111, -3.613], [2.555, 1.278, -2.71], [2.555, 3.832, -2.71], [2.555, 6.387, -2.71], [5.11, 1.278, -2.71], [5.11, 3.832, -2.71], [5.11, 6.387, -2.71], [3.832, 6.387, -1.807], [3.832, 1.278, -1.807], [3.832, 3.832, -1.807], [1.278, 6.387, -1.807], [1.278, 1.278, -1.807], [1.278, 3.832, -1.807], [3.832, 7.665, -0.903], [3.832, 2.555, -0.903], [3.832, 5.11, -0.903], [1.278, 7.665, -0.903], [1.278, 2.555, -0.903], [1.278, 5.11, -0.903], [0.0, 5.11, 0.0], [0.0, 0.0, 0.0], [0.0, 2.555, 0.0], [2.555, 5.11, 0.0], [2.555, 0.0, 0.0], [2.555, 2.555, 0.0], [0.0, 6.387, 0.903], [0.0, 1.278, 0.903], [0.0, 3.832, 0.903], [2.555, 6.387, 0.903], [2.555, 1.278, 0.903], [2.555, 3.832, 0.903], [1.278, 3.832, 1.807], [1.278, 6.387, 1.807], [1.278, 1.278, 1.807], [3.832, 3.832, 1.807], [3.832, 6.387, 1.807], [3.832, 1.278, 1.807], [1.278, 5.11, 2.71], [1.278, 7.665, 2.71], [1.278, 2.555, 2.71], [3.832, 5.11, 2.71], [3.832, 7.665, 2.71], [3.832, 2.555, 2.71], [2.556, 2.549, 3.609], [2.556, 5.109, 3.608], [2.556, 0.005, 3.611], [-0.0, 2.549, 3.61], [-0.002, 5.111, 3.609], [-0.0, 0.011, 3.611], [2.56, 6.392, 4.506], [5.112, 6.399, 4.505], [2.563, 3.825, 4.506], [2.547, 1.278, 4.522], [5.114, 3.824, 4.506], [5.101, 1.281, 4.528], [1.28, 6.395, 5.403], [1.282, 3.828, 5.402], [3.838, 6.392, 5.407], [3.84, 3.824, 5.407], [1.271, 1.278, 5.43], [3.819, 1.274, 5.436], [3.865, 5.107, 6.289], [1.291, 5.111, 6.289], [1.265, 2.565, 6.321], [1.266, 7.658, 6.322], [3.817, 2.55, 6.339], [3.819, -0.002, 6.341], [2.595, 5.112, 7.147], [0.038, 5.11, 7.183], [5.087, 2.536, 7.246], [5.089, 0.022, 7.247], [2.53, -0.0, 7.244], [2.529, 2.554, 7.244], [4.997, 1.279, 8.165], [2.614, 3.885, 8.098], [2.62, 6.337, 8.101], [0.059, 3.826, 8.121], [0.068, 6.396, 8.12], [2.352, 1.277, 8.161], [1.064, 1.28, 8.96], [1.374, 6.148, 8.949], [1.368, 4.072, 8.948], [3.914, 4.012, 8.969], [3.924, 6.21, 8.97], [3.19, 1.268, 10.093], [1.076, 5.11, 10.227], [4.442, 5.107, 10.275], [3.695, 3.587, 10.661], [3.705, 6.627, 10.664], [0.726, 1.281, 10.773], [1.983, 6.527, 10.747], [1.974, 3.692, 10.751], [3.038, 5.109, 11.479], [4.668, 0.126, 11.559], [4.659, 2.424, 11.549], [1.26, 7.607, 11.784], [1.241, 2.629, 11.8], [0.544, 5.15, 12.634], [3.872, 1.28, 12.642], [2.182, 1.279, 12.585], [3.041, 5.115, 13.247], [1.417, 2.571, 13.504], [4.803, 7.585, 13.315], [1.405, 7.648, 13.495], [4.822, 2.653, 13.295], [2.238, 3.832, 14.251], [2.226, 6.39, 14.244], [3.982, 3.884, 14.139], [3.97, 6.348, 14.151], [0.431, 1.28, 14.257], [2.981, 1.258, 15.182], [1.346, 5.113, 15.128], [4.8, 5.114, 15.122], [0.43, 1.278, 15.93], [3.914, 6.408, 15.945], [2.17, 3.849, 16.031], [3.908, 3.81, 15.933], [2.176, 6.378, 16.027], [4.704, 7.628, 16.799], [4.7, 2.592, 16.793], [1.344, 7.649, 16.774], [1.342, 2.573, 16.774], [3.1, 5.11, 16.892], [0.569, 5.133, 17.596], [3.853, 1.278, 17.645], [2.174, 1.278, 17.642]]}}, {"contact_face": "(100)", "contact_strains_percent": [-2.2, -2.2], "area_angstrom2": 26.1, "formula": "B80N40Zr3", "electron_barrier_eV": 2.08, "hole_barrier_eV": 3.7, "interface_energy_J_per_m2": 3.06, "k_mesh": [6, 6, 1], "largest_force_eV_per_angstrom": 0.292, "relaxation_settled": true, "thickest_mixed_layer_angstrom": 0.0, "contact_atoms": 45, "contact_atoms_over_3.6_angstrom_from_the_semiconductors": 25, "structure_from_the_learned_potential": {"lattice_angstrom": [[5.11, 0.0, 0.0], [0.0, 5.11, 0.0], [0.719, -0.728, 30.99]], "species": ["Zr", "B", "B", "B", "B", "B", "B", "B", "B", "B", "B", "B", "B", "N", "N", "N", "N", "B", "B", "B", "B", "N", "N", "N", "N", "B", "B", "B", "B", "N", "N", "N", "N", "B", "B", "B", "B", "N", "N", "N", "N", "B", "B", "B", "B", "N", "N", "N", "N", "B", "B", "B", "B", "N", "N", "N", "N", "B", "B", "B", "B", "N", "N", "N", "N", "B", "B", "B", "B", "N", "N", "N", "N", "B", "B", "B", "B", "N", "N", "N", "N", "B", "B", "B", "B", "N", "N", "N", "N", "B", "B", "B", "B", "B", "B", "B", "B", "B", "B", "B", "B", "Zr", "B", "B", "B", "B", "B", "B", "B", "B", "Zr", "B", "B", "B", "B", "B", "B", "B", "B", "B", "B", "B", "B"], "cartesian_positions_angstrom": [[1.86, 2.558, -11.952], [4.469, 3.394, -11.73], [4.469, 1.718, -11.73], [2.595, 5.109, -11.714], [0.923, 5.109, -11.705], [3.431, 4.177, -10.517], [3.432, 0.929, -10.52], [0.097, 4.197, -10.327], [0.098, 0.919, -10.328], [1.07, 3.84, -8.97], [1.065, 1.275, -8.969], [3.852, 3.876, -8.961], [3.85, 1.234, -8.964], [1.282, 2.558, -8.182], [1.306, 5.113, -8.148], [3.857, 2.554, -8.151], [3.843, 5.111, -8.055], [2.555, 2.552, -7.227], [2.555, 5.107, -7.188], [5.102, 2.556, -7.198], [5.103, 5.109, -7.168], [2.552, 1.282, -6.319], [2.552, 3.82, -6.322], [0.011, 3.824, -6.312], [0.009, 1.285, -6.313], [3.831, 3.827, -5.405], [3.832, 1.285, -5.403], [1.283, 1.284, -5.401], [1.286, 3.823, -5.4], [1.281, -0.001, -4.513], [3.832, 5.11, -4.521], [3.833, 2.556, -4.51], [1.278, 2.552, -4.508], [2.554, 2.555, -3.606], [2.56, 0.001, -3.604], [5.114, 2.555, -3.605], [5.11, 0.001, -3.606], [2.555, 3.832, -2.71], [2.555, 1.278, -2.71], [5.11, 3.832, -2.71], [5.11, 1.278, -2.71], [3.832, 1.278, -1.807], [3.832, 3.832, -1.807], [1.278, 1.278, -1.807], [1.278, 3.832, -1.807], [3.832, 2.555, -0.903], [3.832, 5.11, -0.903], [1.278, 2.555, -0.903], [1.278, 5.11, -0.903], [0.0, 0.0, 0.0], [0.0, 2.555, 0.0], [2.555, 0.0, 0.0], [2.555, 2.555, 0.0], [0.0, 1.278, 0.903], [0.0, 3.832, 0.903], [2.555, 1.278, 0.903], [2.555, 3.832, 0.903], [1.278, 3.832, 1.807], [1.278, 1.278, 1.807], [3.832, 3.832, 1.807], [3.832, 1.278, 1.807], [1.278, 5.11, 2.71], [1.278, 2.555, 2.71], [3.832, 5.11, 2.71], [3.832, 2.555, 2.71], [2.555, 2.562, 3.596], [2.556, 0.004, 3.598], [0.001, 2.559, 3.603], [0.0, 0.006, 3.602], [2.554, 1.285, 4.501], [2.553, 3.836, 4.507], [5.11, 3.836, 4.515], [5.111, 1.283, 4.513], [3.827, 1.284, 5.398], [1.285, 1.288, 5.396], [3.826, 3.831, 5.4], [1.283, 3.833, 5.4], [3.829, 0.009, 6.306], [1.285, 0.014, 6.301], [1.288, 2.555, 6.314], [3.822, 2.553, 6.315], [0.003, 5.1, 7.163], [2.556, 5.099, 7.189], [-0.001, 2.562, 7.181], [2.557, 2.552, 7.222], [0.001, 3.846, 8.05], [2.558, 3.855, 8.141], [0.005, 1.308, 8.136], [2.558, 1.28, 8.169], [3.878, 3.853, 8.959], [1.236, 3.857, 8.956], [3.84, 1.069, 8.954], [1.279, 1.07, 8.957], [0.922, 0.096, 10.322], [4.194, 0.097, 10.319], [4.183, 3.432, 10.519], [0.937, 3.429, 10.514], [5.111, 0.916, 11.708], [0.004, 2.591, 11.71], [1.718, 4.467, 11.733], [3.395, 4.466, 11.733], [2.561, 1.857, 11.954], [0.866, 0.133, 13.036], [0.873, 3.503, 12.99], [4.25, 0.13, 13.037], [4.24, 3.5, 12.988], [1.682, 0.953, 14.235], [3.431, 0.954, 14.232], [1.683, 2.7, 14.211], [3.429, 2.697, 14.209], [0.002, 4.38, 15.488], [0.829, 1.839, 15.493], [2.568, 3.545, 15.492], [4.274, 1.838, 15.501], [2.569, 0.1, 15.5], [3.426, 2.699, 16.784], [3.429, 0.954, 16.781], [1.684, 2.701, 16.761], [1.682, 0.952, 16.757], [4.227, 3.51, 18.002], [0.857, 3.518, 17.957], [4.229, 0.141, 18.002], [0.859, 0.138, 17.958]]}, "structure_relaxed_in_r2scan": {"lattice_angstrom": [[5.11, 0.0, 0.0], [0.0, 5.11, 0.0], [0.71, -0.704, 31.053]], "species": ["Zr", "B", "B", "B", "B", "B", "B", "B", "B", "B", "B", "B", "B", "N", "N", "N", "N", "B", "B", "B", "B", "N", "N", "N", "N", "B", "B", "B", "B", "N", "N", "N", "N", "B", "B", "B", "B", "N", "N", "N", "N", "B", "B", "B", "B", "N", "N", "N", "N", "B", "B", "B", "B", "N", "N", "N", "N", "B", "B", "B", "B", "N", "N", "N", "N", "B", "B", "B", "B", "N", "N", "N", "N", "B", "B", "B", "B", "N", "N", "N", "N", "B", "B", "B", "B", "N", "N", "N", "N", "B", "B", "B", "B", "B", "B", "B", "B", "B", "B", "B", "B", "Zr", "B", "B", "B", "B", "B", "B", "B", "B", "Zr", "B", "B", "B", "B", "B", "B", "B", "B", "B", "B", "B", "B"], "cartesian_positions_angstrom": [[1.81, 2.56, -11.973], [4.493, 3.386, -11.753], [4.498, 1.717, -11.753], [2.617, 5.109, -11.744], [0.939, 5.111, -11.744], [3.46, 4.175, -10.536], [3.463, 0.926, -10.535], [0.091, 4.193, -10.336], [0.09, 0.909, -10.332], [1.063, 3.833, -9.013], [1.061, 1.276, -9.012], [3.883, 3.873, -8.97], [3.883, 1.236, -8.969], [1.257, 2.555, -8.179], [1.304, 5.11, -8.167], [3.846, 2.555, -8.151], [3.845, 5.109, -8.061], [2.548, 2.554, -7.261], [2.554, 5.113, -7.231], [5.097, 2.557, -7.221], [5.112, 5.11, -7.203], [2.546, 1.284, -6.326], [2.548, 3.829, -6.332], [0.006, 3.83, -6.314], [0.007, 1.282, -6.316], [3.827, 3.828, -5.42], [3.829, 1.281, -5.421], [1.278, 1.283, -5.415], [1.28, 3.828, -5.418], [1.279, -0.001, -4.518], [3.827, 5.109, -4.521], [3.831, 2.554, -4.512], [1.28, 2.557, -4.51], [2.554, 2.555, -3.607], [2.552, 0.0, -3.613], [5.112, 2.555, -3.609], [5.109, 0.0, -3.616], [2.555, 3.832, -2.71], [2.555, 1.278, -2.71], [5.11, 3.832, -2.71], [5.11, 1.278, -2.71], [3.832, 1.278, -1.807], [3.832, 3.832, -1.807], [1.278, 1.278, -1.807], [1.278, 3.832, -1.807], [3.832, 2.555, -0.903], [3.832, 5.11, -0.903], [1.278, 2.555, -0.903], [1.278, 5.11, -0.903], [0.0, 0.0, 0.0], [0.0, 2.555, 0.0], [2.555, 0.0, 0.0], [2.555, 2.555, 0.0], [0.0, 1.278, 0.903], [0.0, 3.832, 0.903], [2.555, 1.278, 0.903], [2.555, 3.832, 0.903], [1.278, 3.832, 1.807], [1.278, 1.278, 1.807], [3.832, 3.832, 1.807], [3.832, 1.278, 1.807], [1.278, 5.11, 2.71], [1.278, 2.555, 2.71], [3.832, 5.11, 2.71], [3.832, 2.555, 2.71], [2.555, 2.551, 3.613], [2.555, 0.008, 3.612], [-0.0, 2.557, 3.613], [-0.0, 0.001, 3.617], [2.55, 1.28, 4.516], [2.552, 3.834, 4.509], [5.106, 3.829, 4.52], [5.11, 1.283, 4.515], [3.825, 1.282, 5.411], [1.28, 1.284, 5.417], [3.825, 3.833, 5.418], [1.279, 3.832, 5.417], [3.825, 0.011, 6.312], [1.28, 0.009, 6.313], [1.279, 2.553, 6.328], [3.824, 2.55, 6.323], [-0.003, 5.116, 7.198], [2.554, 5.1, 7.22], [-0.005, 2.553, 7.226], [2.554, 2.556, 7.256], [-0.001, 3.846, 8.053], [2.553, 3.849, 8.151], [0.001, 1.306, 8.163], [2.556, 1.263, 8.178], [3.874, 3.891, 8.962], [1.233, 3.892, 8.964], [3.837, 1.072, 9.011], [1.275, 1.071, 9.01], [0.911, 0.098, 10.328], [4.197, 0.099, 10.329], [4.177, 3.468, 10.527], [0.928, 3.471, 10.528], [5.113, 0.947, 11.737], [0.001, 2.625, 11.735], [1.719, 4.504, 11.746], [3.388, 4.5, 11.745], [2.561, 1.817, 11.968], [0.866, 0.164, 13.051], [0.872, 3.528, 13.017], [4.241, 0.163, 13.048], [4.24, 3.53, 13.018], [1.681, 0.971, 14.26], [3.426, 0.973, 14.254], [1.68, 2.72, 14.232], [3.432, 2.719, 14.231], [-0.021, 4.382, 15.519], [0.826, 1.857, 15.518], [2.562, 3.563, 15.512], [4.27, 1.855, 15.534], [2.563, 0.119, 15.526], [3.425, 2.726, 16.814], [3.425, 0.973, 16.814], [1.678, 2.72, 16.791], [1.676, 0.975, 16.785], [4.235, 3.534, 18.026], [0.869, 3.535, 17.996], [4.234, 0.166, 18.028], [0.869, 0.161, 17.995]]}}], "notes_on_the_results": {"notes": ["the search could add or remove atoms at the chemical potentials given, as if from a reservoir, and the interface energy includes what that gained; had the two crystals been their only source, with pure elements left over, the same cells would give 2.90 J/m², or less if those elements reacted in turn"]}, "run_times": ["structure search with the learned potential PET-MAD, 2 runs (123 to 177 atoms): 826 to 1,098 s each on 16 vCPUs (AMD EPYC, Intel Xeon).", "r²SCAN relaxation in our DFT code, 2 runs (123 to 177 atoms): 248 to 427 s each on 16 vCPUs (Intel Xeon).", "r²SCAN single point in our DFT code (177 atoms): 491 s on 16 vCPUs (Intel Xeon).", "r²SCAN single point in our DFT code (123 atoms): 61 s on 16 vCPUs (Intel Xeon)."]}